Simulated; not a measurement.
{"material": "amorphous SiO₂/largely crystalline HfO₂ with an oxide layer of Hg", "family": "dipole layers between amorphous silica and largely crystalline hafnia", "design": {"dopant": "Hg", "codopant": null, "share": 50}, "added_cations_1e14_per_cm2": {"Hg": 7.26}, "method": "Learned potentials made this structure. NEP89 quenched the two films, and PET-MAD relaxed them, and then, with every mass set to 25 u, melted the middle of the stack at 5000 K, held it at 3200 K for 4.5 ps, cooled it to 1400 K in 9 ps and then to 100 K, and relaxed it. r²SCAN at 500 eV (PAW, Γ point, dipole correction) then relaxed it for up to 12 steps, towards 0.12 eV/Å. Atoms tagged 0 stayed where the potentials put them, and those tagged 2 moved as one body. The undoped stacks' and crystalline oxides' values were calculated beforehand in the DFT code, with the same PAW files. A threshold shift is the vacuum step of a blank, which is the same stack with a layer of HfO₂, less this stack's.", "check_against_measurements": "This method missed its check: for six elements, differences between mean shifts were 0.32 V off, where 0.25 was allowed and predicting no change gives 0.44. That supports a large change's direction, and not its size. The other quantities are unchecked. No measured shift was compared for Hg.", "limits": "There is no silicon channel, gate metal or fixed charge, and the layer was put at the interface by hand. The potentials have no explicit long-range electrostatics. PET-MAD's energies favour large dipoles more than r²SCAN's do, so it probably exaggerates differences between layers. The slab's free faces can set its gap. The melt's height is fixed by an assumed volume for each oxide, which the added thickness mostly repeats.", "note": "This is one small glass. Its step scatters from glass to glass by 0.6 to 1.2 V, depending on the layer, so only the mean of many is a prediction. A state's shares are as the DFT code divides it among the atoms, and another division would give other shares.", "zero_of_the_shifts": "The blank only adds HfO₂ to HfO₂, which should shift nothing, yet its vacuum step lies 0.26 ± 0.05 V from that of the stack with no layer, for an unknown cause. So the zero of these shifts is unsure by about that much, and those from the blank were mostly more negative than the measured ones.", "r2SCAN": {"vacuum_step_hafnia_less_silica_eV": -1.381, "slab_gap_eV": 2.736, "highest_filled_state_shares": {"O": 0.98, "Si": 0.02, "Hf": 0.0, "Hg": 0.0}, "lowest_empty_state_shares": {"O": 0.44, "Si": 0.01, "Hf": 0.08, "Hg": 0.47}, "threshold_shift_V": 0.114, "largest_force_left_eV_per_angstrom": 0.051, "dopants": {"Hg": {"effective_coordination_number": 2.0, "oxygen_bond_angstrom": 2.072, "share_of_its_oxygens_on_Si": 0.27, "share_of_its_oxygens_on_Hf": 0.67}}, "Si_O_Si_bridges": 45, "oxygens_on_one_Si": 6, "O_O_bonds": 1}, "structure_from_the_learned_potentials": {"cell_angstrom": [10.5, 10.5, 29.0], "elements": "O O Si O O O O O O Si Si O Si Si Si O O O Si O O O Si O O O Si Si O O Si O O O Si O Si O O Si O O O O O Si O Si O Si Si O O Si Si Si O O O O O Si O O O O Si Si O O O O Hf O O Hf Hf O O Hf O O O Hf O O O O O O O O O Hf O O O Hf Hf O O Hf O Hf O O Hf O Hf O Hf O O O Hf O Hf Hf O O O O O Hf Hf O Hf Hf Hf Hf O O O O O O Hf O O O O Hf O O O O Hg Hg Hg Hg O O O Hg O Hg Hg Hg O O", "tags": "0111101110000010111110111110000101101110001000100110001101101110110101012112212111112221121122221122211112222121211112222211211211111122112222221111111111111111", "positions_angstrom": [[4.499, 5.243, 8.051], [1.814, 2.397, 9.787], [6.958, 4.658, 11.316], [6.385, 9.126, 11.461], [4.008, 9.489, 12.296], [5.368, 9.921, 7.881], [6.381, 5.704, 12.417], [10.045, 0.478, 9.549], [10.341, 6.687, 10.454], [0.792, 3.009, 8.702], [7.914, 2.068, 6.427], [8.447, 5.785, 8.56], [2.76, 0.124, 5.687], [0.438, 2.083, 5.917], [8.881, 6.103, 10.085], [2.792, 8.955, 5.273], [1.714, 5.371, 11.493], [9.699, 9.608, 7.102], [0.963, 6.816, 11.652], [9.063, 9.112, 11.826], [10.4, 8.62, 8.154], [0.823, 3.657, 5.532], [4.823, 6.198, 12.365], [5.926, 1.291, 9.848], [7.998, 9.434, 9.381], [8.142, 1.443, 11.089], [1.657, 1.808, 11.3], [3.788, 9.513, 8.074], [1.086, 4.467, 7.983], [6.609, 2.054, 5.422], [2.963, 7.455, 6.104], [4.505, 6.489, 10.748], [4.731, 3.863, 5.797], [6.497, 3.213, 11.84], [4.697, 5.227, 9.654], [4.02, 1.155, 5.268], [2.905, 4.313, 11.7], [1.939, 8.098, 11.312], [7.791, 7.186, 10.572], [8.201, 5.135, 7.104], [9.337, 1.757, 5.674], [6.716, 5.608, 6.534], [0.072, 1.894, 11.69], [8.079, 3.522, 7.131], [2.84, 0.066, 7.306], [6.01, 0.874, 8.297], [6.24, 4.795, 9.869], [5.057, 2.26, 5.955], [9.622, 5.495, 6.333], [9.561, 1.755, 10.426], [6.552, 1.717, 11.268], [3.342, 8.028, 7.581], [1.396, 0.926, 5.227], [5.08, 5.308, 6.522], [2.873, 9.416, 11.142], [7.823, 8.755, 10.869], [7.493, 1.018, 7.618], [2.011, 0.263, 11.435], [3.919, 4.91, 12.81], [1.676, 6.366, 6.121], [3.693, 4.126, 10.284], [5.554, 9.836, 12.662], [9.827, 3.034, 9.461], [4.261, 6.503, 5.724], [3.498, 9.548, 9.669], [0.494, 6.888, 13.192], [0.707, 5.04, 6.47], [9.398, 9.798, 8.686], [0.707, 1.94, 7.499], [2.466, 2.843, 12.235], [5.08, 1.998, 7.567], [5.799, 0.938, 12.44], [9.061, 4.618, 22.234], [5.638, 0.078, 19.992], [9.008, 7.358, 19.743], [3.809, 2.031, 23.34], [7.309, 2.032, 23.342], [3.637, 4.816, 18.058], [5.558, 5.98, 23.715], [9.703, 0.97, 16.617], [1.996, 2.086, 19.869], [1.938, 8.842, 16.012], [3.591, 7.416, 17.853], [0.242, 6.187, 19.598], [0.305, 8.754, 21.958], [9.062, 3.175, 23.764], [3.809, 8.753, 21.956], [4.064, 2.353, 18.412], [8.882, 2.738, 16.704], [3.813, 6.032, 21.756], [7.238, 7.925, 18.017], [2.073, 10.017, 20.04], [7.303, 8.752, 21.957], [9.054, 9.866, 22.242], [7.307, 6.033, 21.756], [9.055, 0.732, 23.714], [2.04, 4.817, 20.102], [2.04, 8.615, 18.109], [5.557, 9.87, 22.245], [7.314, 3.503, 21.948], [2.058, 3.173, 23.758], [0.417, 0.823, 19.689], [7.256, 5.098, 18.078], [3.75, 6.311, 19.573], [9.016, 4.877, 20.139], [0.31, 6.034, 21.755], [5.562, 4.62, 22.233], [5.558, 0.735, 23.721], [0.306, 7.277, 23.345], [9.11, 10.042, 20.099], [3.808, 7.278, 23.344], [5.43, 7.396, 19.894], [9.053, 8.421, 23.769], [5.488, 4.847, 20.033], [8.802, 3.724, 18.408], [0.283, 10.152, 18.033], [5.471, 3.826, 18.232], [0.308, 2.03, 23.338], [2.057, 5.978, 23.711], [3.812, 3.502, 21.946], [2.057, 0.731, 23.712], [0.305, 0.783, 21.755], [1.973, 7.338, 19.806], [7.516, 0.852, 19.592], [7.304, 7.277, 23.346], [0.257, 7.494, 17.95], [9.11, 8.756, 18.184], [2.057, 9.865, 22.24], [7.159, 6.45, 19.649], [3.73, 0.775, 19.607], [3.665, 10.079, 17.992], [8.093, 0.152, 17.784], [1.025, 2.001, 17.329], [10.208, 0.998, 14.75], [3.815, 0.783, 21.757], [2.057, 8.42, 23.767], [2.078, 3.56, 18.5], [3.772, 0.656, 14.626], [7.305, 0.783, 21.758], [0.31, 3.503, 21.944], [5.554, 8.424, 23.773], [2.061, 4.617, 22.233], [9.058, 5.98, 23.713], [5.56, 3.177, 23.759], [8.54, 4.824, 11.07], [6.178, 9.6, 14.124], [9.544, 10.43, 13.232], [4.973, 2.121, 15.223], [10.285, 7.981, 14.744], [5.451, 8.939, 17.822], [6.942, 2.624, 18.932], [9.249, 9.088, 16.104], [0.263, 4.57, 18.224], [6.87, 5.393, 15.489], [4.66, 7.31, 13.491], [6.979, 7.821, 14.784], [2.278, 1.054, 15.924], [3.278, 8.101, 14.744], [9.37, 2.077, 19.467], [5.893, 3.616, 16.212]]}, "structure_after_r2SCAN": {"cell_angstrom": [10.5, 10.5, 29.0], "elements": "O O Si O O O O O O Si Si O Si Si Si O O O Si O O O Si O O O Si Si O O Si O O O Si O Si O O Si O O O O O Si O Si O Si Si O O Si Si Si O O O O O Si O O O O Si Si O O O O Hf O O Hf Hf O O Hf O O O Hf O O O O O O O O O Hf O O O Hf Hf O O Hf O Hf O O Hf O Hf O Hf O O O Hf O Hf Hf O O O O O Hf Hf O Hf Hf Hf Hf O O O O O O Hf O O O O Hf O O O O Hg Hg Hg Hg O O O Hg O Hg Hg Hg O O", "tags": "0111101110000010111110111110000101101110001000100110001101101110110101012112212111112221121122221122211112222121211112222211211211111122112222221111111111111111", "positions_angstrom": [[4.499, 5.243, 8.051], [1.81, 2.358, 9.77], [6.967, 4.573, 11.299], [6.426, 9.063, 11.464], [4.029, 9.393, 12.246], [5.368, 9.921, 7.881], [6.381, 5.624, 12.386], [9.968, 0.444, 9.451], [10.353, 6.62, 10.401], [0.792, 3.009, 8.702], [7.914, 2.068, 6.427], [8.447, 5.785, 8.56], [2.76, 0.124, 5.687], [0.438, 2.083, 5.917], [8.882, 6.046, 10.086], [2.792, 8.955, 5.273], [1.745, 5.276, 11.364], [9.606, 9.562, 7.02], [0.994, 6.713, 11.574], [9.152, 9.059, 11.587], [10.321, 8.581, 8.073], [0.823, 3.657, 5.532], [4.825, 6.104, 12.328], [5.905, 1.258, 9.853], [7.915, 9.36, 9.288], [8.134, 1.392, 11.057], [1.65, 1.732, 11.269], [3.788, 9.513, 8.074], [1.086, 4.467, 7.983], [6.609, 2.054, 5.422], [2.963, 7.455, 6.104], [4.515, 6.401, 10.716], [4.731, 3.863, 5.797], [6.5, 3.141, 11.851], [4.723, 5.144, 9.638], [4.02, 1.155, 5.268], [2.919, 4.216, 11.649], [1.954, 8.017, 11.279], [7.779, 7.113, 10.57], [8.201, 5.135, 7.104], [9.337, 1.757, 5.674], [6.716, 5.608, 6.534], [0.064, 1.797, 11.642], [8.079, 3.522, 7.131], [2.84, 0.066, 7.306], [6.01, 0.874, 8.297], [6.263, 4.698, 9.842], [5.057, 2.26, 5.955], [9.622, 5.495, 6.333], [9.545, 1.701, 10.381], [6.55, 1.646, 11.276], [3.342, 8.028, 7.581], [1.396, 0.926, 5.227], [5.08, 5.308, 6.522], [2.878, 9.345, 11.123], [7.815, 8.691, 10.785], [7.493, 1.018, 7.618], [2.001, 0.185, 11.416], [3.906, 4.829, 12.774], [1.676, 6.366, 6.121], [3.751, 4.009, 10.263], [5.561, 9.738, 12.661], [9.828, 3.009, 9.456], [4.261, 6.503, 5.724], [3.5, 9.524, 9.659], [0.546, 6.719, 13.117], [0.707, 5.04, 6.47], [9.315, 9.758, 8.603], [0.707, 1.94, 7.499], [2.457, 2.763, 12.212], [5.08, 1.998, 7.567], [5.811, 0.846, 12.443], [8.958, 4.123, 22.072], [5.534, -0.392, 19.829], [8.911, 6.889, 19.631], [3.707, 1.536, 23.177], [7.207, 1.537, 23.179], [3.532, 4.363, 17.887], [5.456, 5.485, 23.552], [9.59, 0.495, 16.503], [1.91, 1.629, 19.731], [1.786, 8.483, 15.912], [3.464, 6.981, 17.715], [0.131, 5.713, 19.439], [0.203, 8.259, 21.796], [8.959, 2.681, 23.601], [3.706, 8.259, 21.792], [3.986, 1.906, 18.273], [8.736, 2.248, 16.54], [3.71, 5.537, 21.593], [7.147, 7.465, 17.896], [1.969, 9.55, 19.87], [7.201, 8.258, 21.794], [8.951, 9.371, 22.079], [7.204, 5.539, 21.593], [8.952, 0.237, 23.551], [1.941, 4.344, 19.943], [1.915, 8.18, 17.994], [5.454, 9.375, 22.082], [7.211, 3.008, 21.785], [1.956, 2.678, 23.595], [0.324, 0.388, 19.546], [7.182, 4.653, 17.917], [3.639, 5.846, 19.409], [8.909, 4.395, 19.977], [0.207, 5.539, 21.592], [5.459, 4.125, 22.07], [5.455, 0.24, 23.558], [0.203, 6.782, 23.182], [9.003, 9.574, 19.946], [3.705, 6.783, 23.182], [5.326, 6.918, 19.727], [8.951, 7.927, 23.606], [5.396, 4.376, 19.859], [8.706, 3.259, 18.225], [0.166, 9.703, 17.91], [5.378, 3.383, 18.052], [0.205, 1.536, 23.175], [1.954, 5.483, 23.548], [3.709, 3.007, 21.783], [1.955, 0.236, 23.548], [0.203, 0.288, 21.592], [1.856, 6.868, 19.662], [7.4, 0.413, 19.443], [7.201, 6.783, 23.183], [0.129, 7.052, 17.805], [8.994, 8.312, 18.104], [1.954, 9.37, 22.076], [7.063, 5.969, 19.505], [3.636, 0.315, 19.439], [3.556, 9.639, 17.828], [7.949, -0.317, 17.67], [0.9, 1.556, 17.24], [10.31, 0.618, 14.697], [3.712, 0.288, 21.594], [1.954, 7.926, 23.604], [1.988, 3.098, 18.35], [3.662, 0.404, 14.474], [7.202, 0.289, 21.595], [0.207, 3.008, 21.781], [5.452, 7.93, 23.61], [1.958, 4.122, 22.07], [8.955, 5.485, 23.55], [5.457, 2.683, 23.596], [8.549, 4.764, 11.066], [6.185, 9.475, 14.115], [9.651, 10.212, 13.099], [4.867, 1.872, 15.061], [10.203, 7.726, 14.637], [5.348, 8.477, 17.687], [6.834, 2.171, 18.755], [9.113, 8.775, 15.983], [0.163, 4.113, 18.066], [6.765, 5.186, 15.402], [4.643, 7.224, 13.435], [6.939, 7.651, 14.781], [2.206, 0.747, 15.818], [3.188, 7.855, 14.672], [9.266, 1.609, 19.29], [5.819, 3.35, 16.031]]}, "run_times": ["melt and quench of 2 cells with the learned potential PET-MAD, 64 runs (160 atoms): 2,447 to 7,797 s each on 4 vCPUs (AMD EPYC, Intel Xeon).", "r²SCAN relaxation, 121 runs (160 atoms): 114 to 1,939 s each on 16 vCPUs (AMD EPYC, Intel Xeon).", "HSE06 single point, 3 runs (160 atoms): 553 to 1,151 s each on 16 vCPUs (AMD EPYC, Intel Xeon)."]}